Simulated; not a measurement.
{"step": "Mo(NH3)F* → Mo(NH2)(HF)*", "face": "β-Mo₂N(001)", "about": "Part of a network of reactions for the thermal atomic layer deposition of Mo2N on itself. The slab was cut from the crystal at rev-vdW-DF2's lattice (a = 4.244, c = 7.987 Å), and is 10.3 Å thick, with its lowest 67% of atoms held and Mo and N outermost. In rev-vdW-DF2 it had the lowest surface energy of 12 endings with the film's own formula, of 8 low-index faces that aren't polar, each in its smallest cell. In rev-vdW-DF2's tests of this slab with Cl, CO and an adatom, a finer k-mesh than the energies' moved an energy of adsorption by up to 0.03 eV (1.3%), a wider cell (where the site was the same) by 0.01 eV (0.4%), and more held layers by 0.01 eV (0.6%), where the percentages are of those energies' mean size. In rev-vdW-DF2 3.5% of the bulk crystal's phonon modes are imaginary, down to 125i cm⁻¹, so it may distort, though this slab didn't. By that functional's static energies this ending would take up more N wherever the film is stable, so a lone fragment here binds to a face that would probably be partly covered. Vibrations are taken on a rigid slab, so by the reduced mass the stretch of a bond to one of its N, other than H's, can be a quarter or more too low. The film is taken to be this form of the crystal, though it may grow in another, or be amorphous.", "method": "Plane-wave PAW DFT in our DFT code. rev-vdW-DF2 made the structures and vibrations, from starts that learned potentials proposed, and r²SCAN+rVV10, optB88-vdW and RPBE are single points on those structures. optB88-vdW is close kin to rev-vdW-DF2, so their agreement shows little, and RPBE has no dispersion, so it binds large fragments too weakly. A star marks what is adsorbed. Each fragment is alone in its cell on a clean face, where a film that grows is crowded and rough. Energies are electronic, with no zero-point energy unless they say so. The slab is Mo72N36, with its lowest 72 atoms held, in a cell of 1.08 nm² by 27.5 Å, with a dipole correction. Its k-mesh is 2×2 shifted for structures and 3×3 shifted for energies, which are extrapolated from a Gaussian smearing of 0.2 eV. Each energy had a search for lower electronic states. rev-vdW-DF2's also tested for a magnet, and the other methods have spin only where it found one. Wavenumbers are with the slab held still, so by the reduced mass the stretch of a bond to one of its atoms is too low, by up to about half where that atom is much the lighter. Reactants and products are each at their lowest found, and apart, from runs that aren't among those timed here. Atoms count as bonded within 1.22 times the sum of their covalent radii plus 0.1 Å, and hollows of different stacking aren't told apart.", "search": "The learned potential PET-MAD began 36 scans and 80 guesses with the bonds half made, and refined the lowest. DFT tried 1 of the lowest paths, and a lower one may exist. Moves between sites and conformers are taken to be faster than the step. One calculator jumped between all these structures, which is the likely cause of any warning on its trajectory's energy.", "known_errors": ["Against 15 barriers of small molecules on Ru, Rh, Ir and NiAl, derived from measurements (three are those of functionals that match molecular beams, one of them RPBE), the mean absolute error was 0.41 eV (46% of the mean size) in rev-vdW-DF2, 0.50 (55%) in r²SCAN+rVV10, 0.35 (39%) in optB88-vdW and 0.16 (18%) in RPBE. On average rev-vdW-DF2 put the 7 from the gas 0.56 eV (77%) too low, the 5 splittings on the surface 0.29 eV (31%) too low and the 3 recombinations 0.28 eV (22%) too high. In rev-vdW-DF2, 29 differences between them of over 0.2 eV (0.87 on average) were 58% off, and 86% had the right sign. So rev-vdW-DF2 missed our pass mark (0.2 eV and 25%, with differences under 50% off and 85% right in sign). RPBE met it. Trends between faces are barely tested. No measured case had a halogen, a precursor or a large ligand, or was on Mo or a silicide.", "In all 26 whole reactions that were checked against tabulated enthalpies (of metal halides, carbonyls and RuO₄), all four methods put the way from the gaseous precursor to the film too far uphill, by a mean 1.6 to 1.9 eV a molecule (47% to 57% of the mean size). Their spread doesn't show this error, and how it's shared among the steps is unknown.", "A random 162 steps were searched again on PET-MAD alone, about three times as hard and from another seed. In rev-vdW-DF2 its top was over 0.1 eV lower (about 14% of a typical barrier) in 24, and that much higher in 11. Only 10 of the lower ones were converged saddles that lead to the products, and those were at most 0.5 eV lower.", "As a test of the program alone, VASP made r²SCAN+rVV10 single points on the same structures for 1099 steps of smaller fragments without spin. Its barriers differed from our DFT code's by a mean 0.004 eV (0.6% of their mean size), and by at most 0.03."], "outcome": "On the lowest proposed path DFT found no saddle, and its products relaxed straight back to the reactants. The path may rise further, so the barrier is a lower bound for it. The top is no stationary point: DFT relaxed it with its reacting coordinates held where PET-MAD's path was highest, and with springs on any other bond within the adsorbate that was about to part.", "reaction_energy_eV": {"rev-vdW-DF2": 0.98, "r²SCAN+rVV10": 1.09, "optB88-vdW": 0.99, "RPBE": 0.98, "range": "0.11 eV, 11% of their mean size (0.11 eV without RPBE)", "signs": "agree"}, "in_rev-vdW-DF2": {"apart": {"Mo(NH3)F*": "Mo to 5 Mo; F to 1 Mo", "Mo(NH2)(HF)*": "Mo to 4 Mo; N to 1 Mo"}, "along_the_path": {"before": {"eV_against_the_top_on_the_structures_mesh": -1.73, "parting_N3–H6_Å": 1.03, "forming_F2–H6_Å": 2.42, "bonded": "Mo to 5 Mo; F to 1 Mo"}, "top": {"eV_against_the_top_on_the_structures_mesh": 0.0, "parting_N3–H6_Å": 2.73, "forming_F2–H6_Å": 0.93, "bonded": "Mo to 5 Mo"}}, "at_the_top": {"bonds_to_the_slab_Å": {"Mo1–Mo(s)": [2.47, 2.6, 2.67, 2.75, 3.42]}, "own_bonds_Å": {"Mo1–F2": 2.44, "Mo1–N3": 1.97, "N3–H4": 1.02, "N3–H5": 1.02, "F2–H6": 0.93}, "bader_charge_e": 0.07, "bader_charges_e": {"Mo1": 0.59, "F2": -0.75, "N3": -1.17, "H4": 0.36, "H5": 0.36, "H6": 0.68}, "work_function_eV": {"clean": 4.15, "with_it": 4.0}, "d_band_centre_of_the_bonded_atoms_when_clean_eV": -0.33, "largest_move_of_a_slab_atom_Å": 0.15, "wavenumbers_cm-1": "641i 444i 35 64 72 120 147 157 213 245 366 444 577 615 1478 3402 3503 3844", "structure_Å": "Mo1 0.00 0.00 1.35; F2 -0.23 -1.96 2.78; N3 0.39 0.56 3.20; H4 0.08 0.08 4.04; H5 0.86 1.43 3.44; H6 0.67 -2.09 2.59; Mo(s) -0.11 -0.14 -2.06; Mo(s) -1.58 -1.57 -0.27; Mo(s) 1.38 1.32 -0.22; Mo(s) -1.56 1.37 -0.22; Mo(s) 1.41 -1.61 -0.24"}}, "run_times": ["a search for a fragment's poses with the learned potential PET-MAD (114 atoms): 768 s on 16 vCPUs (AMD EPYC).", "a search for a step's saddles with the learned potential PET-MAD (114 atoms): 4,822 s on 16 vCPUs (AMD EPYC).", "rev-vdW-DF2 search for a saddle and its ends in our DFT code, with the learned potential PET-MAD choosing the steps (114 atoms): 1,871 s on 16 vCPUs (AMD EPYC).", "rev-vdW-DF2 relaxation of a slab in our DFT code (108 atoms): 56 s on 16 vCPUs (AMD EPYC).", "rev-vdW-DF2 single point on a slab in our DFT code, with a search for lower electronic states, 3 runs (108 to 114 atoms): 31 to 1,487 s each on 16 vCPUs (AMD EPYC, Intel Xeon).", "r²SCAN+rVV10 single point on a slab in our DFT code, with a search for lower electronic states, 2 runs (108 to 114 atoms): 227 to 284 s each on 16 vCPUs (AMD EPYC, Intel Xeon).", "optB88-vdW single point on a slab in our DFT code, with a search for lower electronic states, 2 runs (108 to 114 atoms): 95 to 215 s each on 16 vCPUs (AMD EPYC, Intel Xeon).", "RPBE single point on a slab in our DFT code, with a search for lower electronic states, 2 runs (108 to 114 atoms): 122 to 199 s each on 16 vCPUs (Intel Xeon).", "rev-vdW-DF2 force constants of an adsorbate by finite differences in our DFT code (114 atoms): 787 s on 16 vCPUs (AMD EPYC)."]}